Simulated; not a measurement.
{"formula": "Ba5SnBi2", "space_group": "Pnma", "property": "refractive index and optical absorption", "method": {"name": "r²SCAN+rVV10 by independent particles, moved to HSE06's gap, without excitons, local fields, phonons or spin–orbit coupling", "program": "dft", "known_error": "In our tests on 54 crystals with direct gaps over 1.2 eV, it missed the refractive index measured below the gap by 3% on average, while Abbe numbers were about a quarter too high, and absorption near the edge was often only half the measured."}, "notes": ["If p, d or f levels of Bi form a band edge, spin–orbit coupling mixes them, which can brighten a weak or forbidden transition, though not one that parity forbids.", "The onsets share the error of HSE06's gap. In our tests on 56 compounds of Tl, Pb or Bi, HSE06 without spin–orbit coupling missed the measured gap by 0.5 eV on average, and was usually too wide.", "Coordinates of k are in the reciprocal axes of the conventional cell.", "The remaining notes are on the crystal's structure and ground state.", "Without spin–orbit coupling, the gap in r²SCAN+rVV10 of a compound of Pb, Bi or Po can be far wider than the real one, as it is in PbTe and Bi₂Te₃.", "With spin–orbit coupling a gap in r²SCAN+rVV10 is usually too narrow, so it needn't be nearer the real one than the gap without."], "caution": "Some of these results are doubtful; see the notes after them.", "structure": {"cell": {"a": 14.362, "b": 10.74, "c": 9.093}, "sites": [["Ba", "4c", 0.0015, 0.25, 0.0479], ["Ba", "4c", 0.2215, 0.25, 0.3196], ["Ba", "4c", 0.2969, 0.25, 0.8409], ["Ba", "8d", 0.0805, 0.0284, 0.6837], ["Sn", "4c", 0.4883, 0.25, 0.0598], ["Bi", "8d", 0.1688, 0.506, 0.0588]], "relaxed_in": "r²SCAN+rVV10", "starting_structure": "a guess, made by putting other elements into another crystal's structure, and relaxing or resizing it with learned potentials"}, "values": {"refractive_index_at_long_wavelengths": 3.68, "electronic_permittivity": 13.5, "refractive_index_at_589_nm": 3.18, "refractive_index_at_589_nm_by_polarisation": {"along a": 3.45, "along b": 3.23, "along c": 2.83}, "birefringence_at_long_wavelengths": 0.206, "birefringence_at_589_nm": 0.615, "abbe_number": null, "onset_of_direct_absorption_at_1_per_μm_eV": 0.84, "onset_above_band_gap_eV": 0.09, "onset_of_direct_absorption_at_10_per_μm_eV": 1.14, "direct_absorption_at_589_nm_per_μm": 44, "efficiency_of_an_ideal_solar_cell_0.5_μm_thick_by_direct_absorption_percent": 23.1}, "ground_state": {"method": "r²SCAN+rVV10", "program": "dft", "energy_above_hull_meV_per_atom": 9, "magnetic_order": "none"}, "notes_on_the_results": {"notes": ["Every transition is moved up by 0.10 eV, which makes the least direct gap 0.79 eV, as in HSE06. The band gap in HSE06 is 0.75 eV, and without phonons nothing is absorbed between the two.", "The transition across r²SCAN+rVV10's least direct gap, at a point near k = (0, 0.11, 0.07), is weak: its Kane energy 2|p|²/m is 0.20 eV, as a mean over polarisations (0.60 along a, 0.00 along b and 0.00 along c). The first transition at that point whose mean Kane energy is 1 eV or more lies 0.46 eV higher.", "The polarisations' onsets lie close together: their spread, from where one reaches 1 per μm to where all do, is 0.07 eV.", "Up to 8 eV, the mean ε₂, smoothed by 0.1 eV, has peaks of 13 at 1.5 eV and 13 at 2.0 eV.", "Light of 589 nm lies above the direct gap, so the index there is the real part of a complex one, which we haven't tested and which can change fast with the wavelength. The mean index doesn't rise from 656 nm to 486, where it is 3.66 and 2.56, so it has no Abbe number.", "Sunlight (AM1.5G) offers 57.6 mA/cm² above the band gap of 0.75 eV, of which a film 500 nm thick on a mirror, with no reflection at its front, absorbs 53.3. With only the radiative loss of a perfect absorber with that gap, a film's efficiency would be 23.1%.", "Spin–orbit coupling, which is left out, narrows the least direct gap by 0.30 eV, and may move the onsets by as much. A solar cell's efficiency could be far from this one.", "The remaining notes are on the crystal's structure and ground state.", "The ground state's band edges weren't searched for again with spin–orbit coupling, so its gap with that may be too wide."]}, "run_times": {"this_property": ["HSE06 single point with band energies (32 atoms, 4 k-points, bands at 8 k-points): 66 s on 32 vCPUs (AMD EPYC).", "r²SCAN+rVV10 single point with independent-particle optics (32 atoms, 24 k-points, 12-point k-mesh for the optics, 517 bands, k·p interpolation between the k-points): 2.0 min on 16 vCPUs (AMD EPYC).", "r²SCAN+rVV10 single point with independent-particle optics (32 atoms, 24 k-points, 1 k-point for the optics, 158 empty bands): 94 s on 16 vCPUs (AMD EPYC).", "Together these used 93 vCPU-minutes."]}}